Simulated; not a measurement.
{"formula": "ZnSc5S8", "space_group": "F-43m", "property": "optical response and colour of a metal", "method": {"name": "r²SCAN", "program": "dft", "known_error": "In our tests on 21 metals, its reflectance near 633 nm missed the measured one by 4 percentage points in the median, but by 19 to 28 in copper, TiN and AuAl₂, and in an earlier test by 38 in VN."}, "notes": ["The spectrum is that of independent particles, without local fields or spin–orbit coupling. The free electrons' damping isn't calculated, but taken as 0.1 eV. The transitions between bands are smeared by 0.1 eV, and their lifetimes, which would smooth peaks and dips, are left out.", "A reflectance is a flat surface's at normal incidence, and the colour is that of its mirror reflection in daylight. They and ε are means over polarisations. The film is free-standing and has that mean ε, and the sunlight is AM1.5G. The sphere is far smaller than the wavelength, and a value for a range is a mean over photon energy.", "The lowest plasmon is taken as the first energy at which ε₁ rises through zero with an ε₂ under 2, or under 5 if that zero is sharp. The strongest peak of energy loss can lie far higher."], "values": {"unscreened_plasma_energy_of_free_electrons_eV": 2.05, "lowest_plasmon_eV": 0.84, "interband_onset_eV": null, "width_of_clear_window_above_plasmon_eV": 0.0, "reflectance_percent": {"450 nm": 26, "550 nm": 20, "633 nm": 17, "650 nm": 17}, "permittivity_at_633_nm": {"ε1": 5.8, "ε2": 0.87}, "interband_ε2": {"0.5 eV": 0.75, "0.75 eV": 1.1, "1 eV": 0.87, "1.25 eV": 0.2, "1.5 eV": 0.54, "2 eV": 0.73, "3 eV": 2.1, "5 eV": 6.3}, "colour_CIELAB": {"L*": 51, "a*": 1, "b*": -11, "C*": 11}, "sunlight_absorbed_by_an_opaque_piece_percent": 79, "daylight_through_a_10_nm_film_percent": 88, "absorption_of_a_small_sphere_in_water_um2_per_um3": {"400 to 700 nm": 1.3, "700 to 1350 nm": 2.2}, "mean_interband_ε2_from_800_to_2500_nm": 0.69}, "structure": {"cell": {"a": 10.609}, "sites": [["Zn", "4a", 0, 0, 0], ["Sc", "4c", 0.25, 0.25, 0.25], ["Sc", "16e", 0.6282, 0.6282, 0.6282], ["S", "16e", 0.3829, 0.3829, 0.3829], ["S", "16e", 0.871, 0.871, 0.871]], "relaxed_in": "r²SCAN", "starting_structure": "a calculated one from the Alexandria database"}, "ground_state": {"method": "r²SCAN", "program": "dft", "energy_above_hull_meV_per_atom": 62, "magnetic_order": "none"}, "notes_on_the_results": {"notes": ["With the transitions between bands, the lowest plasmon lies at 0.84 eV, where the mean ε₁ rises through zero and ε₂, with the free electrons' part, is 1.9.", "Up to 8 eV, the mean ε₂ of the transitions between bands has local peaks of 0.79 at 1.8 eV, 9.3 at 3.4 eV, 7.3 at 4.7 eV and 9.7 at 5.8 eV. It is already over 1 at 0.3 eV, the lowest energy that is looked at, so no onset is given. But it falls under 1 higher up. Counting only energies below 5 eV, it stays there longest from 0.96 eV, and that stretch ends at 2.85 eV. It is over 1 at the plasmon, so no clear window, in which it would stay under 1, opens there.", "Between 0.5 and 5 eV, a small sphere of it in water absorbs with its most prominent peak at 0.68 eV, where its cross-section for each volume is 31 μm² per μm³ and ε is −3.3 + 2.3i. The sphere's plasmon needs ε₁ near −3.5 and a small ε₂.", "The remaining notes are on the crystal's structure and ground state.", "The ground state's Fermi level lies about 0.6 eV above a gap of about 1.8 eV, with 1 electron between them for every 14 atoms."]}, "run_times": {"this_property": ["r²SCAN single point with independent-particle optics (14 atoms, 6×6×6 k-mesh, 170 bands, k·p interpolation between the k-points): 63 s on 4 vCPUs (AMD EPYC)."]}}